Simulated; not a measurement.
{"material": "amorphous As₁₉Te₈₁", "nominal_atomic_percent": {"As": 19.0, "Te": 81.0}, "how_its_cells_were_made": "A learned potential (a NEP) cooled 6 melts of about 100 atoms (starting temperature 1200 K) at 0.7 to 2.1 K/ps, under 0.3 GPa, and another, PET-MAD, annealed them. VASP, in r²SCAN+rVV10 without spin, then relaxed each glass's atoms and volume at 0 K. The melts were cooled under a load, which was chosen to bring six trial glasses near their measured densities. So fast a quench leaves more disorder than a real glass has, and the composition may really crystallise or unmix.", "cell": "Number 3 of 6. One cell's values scatter about the glass's.", "atoms_in_the_cell": {"As": 20, "Te": 83}, "structure": {"method": "A learned potential's quench, last relaxed in r²SCAN+rVV10 by our DFT code.", "cubic_cell_side_angstrom": 15.387, "positions_angstrom": {"As": [[12.04, 14.25, 13.97], [8.86, 0.67, 13.08], [0.63, 1.5, 5.68], [7.62, 2.87, 7.41], [8.75, 8.73, 11.2], [12.12, 8.33, 10.34], [6.35, 12.84, 13.66], [0.45, 2.03, 8.11], [0.68, 10.14, 13.3], [8.11, 9.7, 3.93], [4.3, 1.08, 7.65], [15.36, 7.78, 13.04], [11.27, 3.94, 7.65], [9.54, 5.63, 10.13], [2.25, 6.7, 13.18], [9.97, 7.89, 9.17], [8.76, 3.39, 3.43], [12.8, 1.21, 13.82], [14.2, 13.23, 13.29], [12.56, 2.73, 5.97]], "Te": [[4.37, 14.51, 11.29], [13.94, 13.32, 1.49], [1.01, 14.33, 5.58], [6.13, 3.63, 3.63], [5.67, 2.28, 11.01], [2.13, 4.67, 0.59], [3.25, 6.73, 2.11], [10.49, 11.57, 15.29], [14.56, 7.69, 0.13], [8.78, 13.17, 6.44], [6.97, 6.25, 10.41], [4.26, 13.93, 7.06], [5.17, 11.33, 2.23], [4.11, 9.77, 4.39], [12.01, 3.7, 3.54], [13.13, 5.29, 15.31], [9.24, 12.11, 3.94], [6.41, 2.61, 15.1], [13.79, 10.79, 14.45], [12.54, 6.19, 7.25], [6.57, 6.42, 2.12], [13.49, 1.66, 9.07], [6.64, 7.77, 7.97], [9.69, 11.46, 8.59], [2.44, 0.96, 9.6], [12.55, 4.96, 12.65], [4.67, 3.68, 13.22], [10.77, 0.78, 5.68], [10.91, 10.4, 11.41], [7.02, 10.54, 10.11], [9.28, 5.63, 2.19], [10.01, 6.25, 12.67], [3.05, 2.49, 5.79], [9.54, 1.15, 8.14], [0.68, 13.19, 9.61], [14.2, 1.8, 0.58], [15.27, 0.66, 12.33], [0.02, 3.43, 13.1], [14.29, 5.23, 3.42], [3.53, 7.97, 11.26], [1.02, 3.47, 2.81], [12.24, 11.48, 7.22], [6.1, 5.8, 5.87], [14.38, 5.69, 9.29], [3.34, 7.62, 6.79], [10.08, 9.02, 0.91], [9.07, 4.84, 6.45], [6.45, 10.21, 5.92], [10.86, 14.98, 11.7], [12.93, 0.31, 2.49], [6.09, 13.62, 3.47], [2.37, 0.59, 13.89], [1.29, 13.95, 2.0], [4.11, 0.09, 2.74], [2.56, 10.09, 7.8], [8.4, 2.54, 11.26], [2.86, 12.18, 11.17], [1.63, 10.28, 0.41], [8.83, 1.17, 1.68], [1.73, 4.81, 11.38], [5.15, 10.55, 13.31], [13.61, 9.35, 8.36], [0.95, 6.94, 5.51], [13.55, 14.64, 5.64], [10.22, 2.17, 14.86], [15.03, 10.87, 4.82], [12.86, 10.6, 3.16], [5.05, 0.21, 0.11], [2.2, 13.35, 14.84], [1.24, 9.11, 10.0], [8.09, 12.59, 11.67], [0.99, 4.62, 7.72], [13.96, 12.03, 10.97], [6.82, 1.42, 5.34], [3.95, 8.76, 0.11], [1.07, 8.88, 3.47], [8.09, 12.85, 0.34], [6.63, 6.72, 14.66], [7.71, 9.24, 14.63], [6.12, 13.9, 9.09], [13.18, 14.11, 8.36], [11.93, 8.08, 3.9], [9.82, 8.53, 5.61]]}}, "density": {"method": "The volume that VASP's r²SCAN+rVV10 gave after the learned potential's quench.", "known_error": "It was about 4% under the measured density in 32 chalcogenide glasses and films.", "g_per_cm3": 5.51}, "thermal_conductivity": {"method": "Calculated by the harmonic theory of Allen and Feldman, in r²SCAN+rVV10 without spin, by our plane-wave PAW DFT code. That relaxed the cell's atoms again at its volume, to 0.003 eV/Å, and found its force constants by perturbation theory, at 300 eV and Γ. They were interpolated to 4×4×4 wavevectors, with the long-ranged forces of the Born charges. A mode's diffusivity sums its couplings to the others by the heat flux, and we gave that sum's delta function a Gaussian's standard deviation of 0.25 meV, which is four spacings of the lower half of the modes. The modes have Bose–Einstein statistics, and the structure is frozen at every temperature. Anharmonicity, the long free paths of sound waves, any electrons' heat and a film's interfaces are left out.", "known_error": "It usually reads low, and it failed its check on changes. For about 35 chalcogenide glasses and films at room temperature, it gave a median of about 0.75 of the measured value, and 0.6 to 1.15 for eight in ten. Most bulk selenides read about 0.7, as did Ge₂Sb₂Te₅, the best-measured film, while one laboratory's films and two Te-rich glasses mostly read high. It followed the changes among bulk Ge–Ga–Se glasses, but among like tellurides it did worse than assuming none. Other temperatures are unchecked, and many such glasses soften or crystallise below 600 K.", "at_300_k_w_per_m_k": 0.128, "along_x_y_and_z_at_300_k_w_per_m_k": [0.137, 0.134, 0.113], "by_temperature_w_per_m_k": {"100 K": 0.122, "150 K": 0.126, "200 K": 0.127, "250 K": 0.128, "300 K": 0.128, "400 K": 0.128, "500 K": 0.128, "600 K": 0.129}}, "dielectric_response": {"method": "Perturbation theory in r²SCAN+rVV10 by our DFT code, on one shifted k-point, with the ions' part from the harmonic modes at Γ. One soft mode can dominate that part in a cell.", "known_error": "These weren't checked against measurements, and defect levels in a quenched cell's gap can inflate them. In 99 chalcogenide cells the electronic constant was a median 6% above that of a method in VASP, and the static one 9%. In this cell, the program warned that the k-points may be too few for this response.", "electronic_dielectric_constant": 19.2, "static_dielectric_constant": 34.9, "mean_born_charges_e": {"As": 1.08, "Te": -0.26}}, "notes_on_the_results": {"remarks": ["1 of the 6 melts showed Bragg peaks at first, and ended amorphous only when cooled again, faster."]}, "run_times": ["r²SCAN+rVV10 relaxation, perturbation theory with a field and Allen–Feldman sums in our DFT code (103 atoms): 3,999 s on 16 vCPUs (AMD EPYC)."]}